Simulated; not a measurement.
{"fragment": "RuO", "formula": "RuO", "covered_by": "N*, 6 in the cell, or 5.9 a nm²", "face": "Ru(0001)", "about": "Part of a network of reactions for the thermal atomic layer deposition of Ru on itself. The slab was cut from the crystal at rev-vdW-DF2's lattice (a = 2.711, c = 4.276 Å), and is 6.4 Å thick, with its lowest 50% of atoms held. In rev-vdW-DF2's tests of this slab with Cl, CO and an adatom, a finer k-mesh than the energies' moved an energy of adsorption by up to 0.01 eV (0.5%), a wider cell (where the site was the same) by 0.01 eV (0.6%), and more held layers by 0.07 eV (3.3%), where the percentages are of those energies' mean size.", "method": "Plane-wave PAW DFT in our DFT code. rev-vdW-DF2 made the structures and vibrations, from starts that learned potentials proposed, and r²SCAN+rVV10, optB88-vdW and RPBE are single points on those structures. optB88-vdW is close kin to rev-vdW-DF2, so their agreement shows little. RPBE has no dispersion, so it binds large fragments too weakly, to the slab and to each other. A star marks what is adsorbed. Energies are electronic, with no zero-point energy unless they say so. PET-MAD ran with D3 dispersion. The slab is Ru64, with its lowest 32 atoms held, in a cell of 1.02 nm² by 22.5 Å, with a dipole correction. Its k-mesh is 2×2 shifted for structures and 3×3 shifted for energies, which are extrapolated from a Gaussian smearing of 0.2 eV. Each energy had a search for lower electronic states. rev-vdW-DF2's also tested for a magnet, and the other methods have spin only where it found one. In a bond or a structure the slab's atoms are marked (s) and the layer's (l), and z is from the slab's highest atom under the layer alone. Atoms count as bonded within 1.22 times the sum of their covalent radii plus 0.1 Å, and hollows of different stacking aren't told apart. Wavenumbers are with the slab held still, so by the reduced mass the stretch of a bond to one of its atoms is too low, by up to about half where that atom is much the lighter. The layer is held still too, so the stretch of a heavy atom's bond to one of its light atoms can be several times too low. The layer's copies are spectators, and whatever the equation names is added to them. Every structure has that same count, which stay whole on the slab but are arranged anew, and its energy is taken against the layer alone, as its own search arranged it, which needn't be the lowest way. What is added can squeeze the spectators into the rest of a small cell, which can cost more than on a wide face at this coverage. Only a metal atom that is added, bare or in a complex, may bond to spectators, and not if one of its ligands is their like. Any other bond to one counts as another species, and so as another step. Whether such a layer would form, or last at a process's temperature, isn't tested here.", "the_layer_alone_in_rev-vdW-DF2": {"copies_by_their_bonds": {"N to 3 Ru": 6}}, "known_errors": ["Against 9 binding energies of H, O and small molecules on Ru, Rh and Ir, derived from measurements, the mean absolute error was 0.33 eV (29% of the mean size) in rev-vdW-DF2, 0.49 (43%) in r²SCAN+rVV10, 0.33 (29%) in optB88-vdW and 0.29 (25%) in RPBE. In rev-vdW-DF2, all of them were too strong. RPBE's error is mostly that of NH₃ and two alkanes, which it binds too weakly or not at all. In rev-vdW-DF2, 7 differences between them of over 0.2 eV (0.61 on average) were 25% off, and 100% had the right sign. So rev-vdW-DF2 missed our pass mark (0.2 eV and 25%, with differences under 50% off and 85% right in sign). Trends between faces are barely tested. No measured case had a halogen, a precursor or a large ligand, or was on Mo or a compound.", "In all 26 whole reactions that were checked against tabulated enthalpies (of metal halides, carbonyls and RuO₄), all four methods put the way from the gaseous precursor to the film too far uphill, by a mean 1.6 to 1.9 eV a molecule (47% to 57% of the mean size). Their spread doesn't show this error, and how it's shared among the steps is unknown.", "That check is of clean faces. Among spectators only two values were checked, water's binding among O on Ru and CO's barrier to burning among O on Rh (with 0.44 of a layer, against the measured 0.5), and the mean absolute error was 0.18 eV (20% of the mean size) in rev-vdW-DF2, 0.33 (37%) in r²SCAN+rVV10, 0.18 (21%) in optB88-vdW and 0.27 (30%) in RPBE. These are too few for a pass.", "A lower arrangement may exist. A fragment that is no step's reactant has seldom had such a start.", "Of 161 random states and tops on covered faces, a search twice as long from another seed found one lower by over 0.1 eV for 29 (18%), by 1.12 eV at most, and only a higher one for 25. It found one for 1 of the 2 that had none.", "In 14 random cases with no spin in the narrower cells, VASP's r²SCAN+rVV10 gave the saddles' heights over their two ends within 0.008 eV of this program's on average (1.0% of their mean size), and 0.04 eV at worst."], "search": "The learned potential PET-MAD relaxed 56 starts, and then 32 changes to the lowest. Another learned potential relaxed the lowest again. DFT relaxed 2 of the proposed structures.", "reaction": "Ru(solid) + H2O(g) → RuO* + H2(g)", "its_energy_eV": {"covered": {"rev-vdW-DF2": 1.37, "r²SCAN+rVV10": 1.52, "optB88-vdW": 1.27, "RPBE": 1.41, "range": "0.25 eV, 18% of their mean size (0.25 eV without RPBE)", "signs": "agree"}, "clean": {"rev-vdW-DF2": 1.22, "r²SCAN+rVV10": 1.3, "optB88-vdW": 1.08, "RPBE": 1.2}}, "rise_from_the_clean_face_eV": {"rev-vdW-DF2": 0.15, "r²SCAN+rVV10": 0.22, "optB88-vdW": 0.18, "RPBE": 0.2, "range": "0.07 eV, 37% of their mean size (0.07 eV without RPBE)", "signs": "agree"}, "in_rev-vdW-DF2": {"bonded": "Ru to 3 Ru; Ru to a spectator's N (×2)", "bonded_on_the_clean_face": "Ru to 3 Ru", "bonds_to_the_slab_Å": {"Ru1–Ru(s)": [2.69, 2.7, 2.78]}, "own_bonds_Å": {"Ru1–O2": 1.68}, "bader_charge_e": 0.56, "bader_charges_e": {"Ru1": 1.18, "O2": -0.62}, "work_function_eV": {"the_layer_alone": 5.84, "with_it": 5.96}, "wavenumbers_cm-1": "69 112 193 212 242 929", "to_the_nearest_spectators_Å": ["Ru1–N(l) 1.94", "Ru1–N(l) 1.95", "Ru1–N(l) 5.60"], "structure_Å": "Ru1 0.00 0.00 2.13; O2 -0.61 -0.35 3.66; Ru(s) 0.07 -1.56 -0.06; Ru(s) -1.32 0.85 -0.06; Ru(s) 1.52 0.88 -0.02; N(l) 0.01 1.68 1.16; N(l) 1.46 -0.83 1.16; N(l) -1.39 -5.31 1.03"}, "run_times": ["a search for a fragment's layers with the learned potential PET-MAD (84 atoms): 798 s on 16 vCPUs (AMD EPYC).", "anneals by molecular dynamics, and relaxations with a learned potential, and not DFT (70 atoms): 89 s on one shared H100.", "relaxations with a learned potential, and not DFT, 2 runs (70 to 72 atoms): 1 s each on one shared H100.", "rev-vdW-DF2 relaxation of a slab in our DFT code, 6 runs (70 to 72 atoms): 25 to 434 s each on 16 vCPUs (AMD EPYC, Intel Xeon).", "rev-vdW-DF2 single point on a slab in our DFT code, with a search for lower electronic states, 3 runs (70 to 72 atoms): 19 to 291 s each on 16 vCPUs (AMD EPYC).", "a search for a fragment's poses with the learned potential PET-MAD (66 atoms): 74 s on 16 vCPUs (AMD EPYC).", "a search for a fragment's poses among spectators with the learned potential PET-MAD (72 atoms): 104 s on 16 vCPUs (AMD EPYC).", "r²SCAN+rVV10 single point on a slab in our DFT code, with a search for lower electronic states, 2 runs (70 to 72 atoms): 133 to 384 s each on 16 vCPUs (AMD EPYC, Intel Xeon).", "optB88-vdW single point on a slab in our DFT code, with a search for lower electronic states, 2 runs (70 to 72 atoms): 35 to 86 s each on 16 vCPUs (AMD EPYC, Intel Xeon).", "RPBE single point on a slab in our DFT code, with a search for lower electronic states, 2 runs (70 to 72 atoms): 33 to 38 s each on 16 vCPUs (AMD EPYC).", "rev-vdW-DF2 force constants of an adsorbate by finite differences in our DFT code (72 atoms): 156 s on 16 vCPUs (AMD EPYC)."]}